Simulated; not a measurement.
{"series": "GaN with 4 Mg on cation sites and 4 X on cation sites, in a cell of 48 formula units, stress-free", "what_changes": "the element X", "about": "These values are gathered from the members' own records, and the series may have further members that aren't given here. A pair of members is compared in the methods that have both. The methods disagree on it if two put it in opposite orders, each by more than any stated margin, and it's otherwise too close to tell if one is within that margin. Signs are counted likewise. A percentage is null where the mean size is within the margin. Agreement between methods doesn't show that they're right.", "quantities": [{"quantity": "the rock salt phase's energy over the wurtzite phase's, in meV per formula unit", "methods_and_checks": ["DFT, from structures that the learned potential PET-MAD proposed. Each semilocal functional has its own relaxations, and any other method is a single point on those of r²SCAN+rVV10. Rock salt's cations are always quasi-random. The nearest checks against measurements follow, for r²SCAN+rVV10. The dopant's share past which rock salt is lower than wurtzite, against where it first appears in films: 33% off on 4 values (mark 25%). This missed our marks. It's 49% against 35 to 40% in AlScN, 37% against 58% in ZnMgO, and 19% against 30% in AlCrN."], "members": [{"member": "Ti", "r²SCAN+rVV10": 642.5, "r²SCAN": 697.5, "PBEsol": 613.4, "LDA": 619.8, "HSE06": 706.2}, {"member": "Zr", "r²SCAN+rVV10": 625.1, "r²SCAN": 679.6, "PBEsol": 593.0, "LDA": 601.2, "HSE06": 683.5}, {"member": "Hf", "r²SCAN+rVV10": 622.6, "r²SCAN": 677.8, "PBEsol": 594.0, "LDA": 603.2, "HSE06": 681.6}, {"member": "Si", "r²SCAN+rVV10": 764.0, "r²SCAN": 817.1, "PBEsol": 717.4, "LDA": 730.0, "HSE06": 817.6}, {"member": "Ge", "r²SCAN+rVV10": 756.9, "r²SCAN": 811.4, "PBEsol": 720.7, "LDA": 733.8, "HSE06": 820.4}, {"member": "Sn", "r²SCAN+rVV10": 709.3, "r²SCAN": 764.2, "PBEsol": 684.2, "LDA": 696.9, "HSE06": 775.7}], "agreement": {"margin": 2.0, "all methods": {"on_each_member's_sign": {"agree": 6, "disagree": 0}, "on_each_pair's_order": {"agree": 13, "disagree": 1, "too_close_to_tell": 1}}, "r²SCAN against r²SCAN+rVV10": {"on_each_member's_sign": {"agree": 6, "disagree": 0}, "on_each_pair's_order": {"agree": 14, "disagree": 0, "too_close_to_tell": 1}, "mean_difference": 54.5, "mean_absolute_difference_as_percent_of_the_mean_size": 7.9, "mean_absolute_difference_in_changes_between_members_as_percent_of_their_mean_size": 1.1}, "PBEsol against r²SCAN+rVV10": {"on_each_member's_sign": {"agree": 6, "disagree": 0}, "on_each_pair's_order": {"agree": 13, "disagree": 1, "too_close_to_tell": 1}, "mean_difference": -32.9, "mean_absolute_difference_as_percent_of_the_mean_size": 4.8, "mean_absolute_difference_in_changes_between_members_as_percent_of_their_mean_size": 11.4}, "LDA against r²SCAN+rVV10": {"on_each_member's_sign": {"agree": 6, "disagree": 0}, "on_each_pair's_order": {"agree": 13, "disagree": 1, "too_close_to_tell": 1}, "mean_difference": -22.6, "mean_absolute_difference_as_percent_of_the_mean_size": 3.3, "mean_absolute_difference_in_changes_between_members_as_percent_of_their_mean_size": 10.4}, "HSE06 against r²SCAN+rVV10": {"on_each_member's_sign": {"agree": 6, "disagree": 0}, "on_each_pair's_order": {"agree": 13, "disagree": 1, "too_close_to_tell": 1}, "mean_difference": 60.8, "mean_absolute_difference_as_percent_of_the_mean_size": 8.8, "mean_absolute_difference_in_changes_between_members_as_percent_of_their_mean_size": 7.2}}}, {"quantity": "the wurtzite phase's gap, in eV", "methods_and_checks": ["DFT, from structures that the learned potential PET-MAD proposed. Each semilocal functional has its own relaxations, and any other method is a single point on those of r²SCAN+rVV10. The gap counts a defect's level. The nearest checks against measurements follow. The HSE06 gap, against AlScN, AlBN, AlYN and ZnMgO films: 12% off on 13 values (mark 10%); the changes are 39% off; 7 of 8 go the right way. This missed our marks."], "members": [{"member": "Ti", "r²SCAN+rVV10": 2.09, "r²SCAN": 2.1, "PBEsol": 1.8, "LDA": 1.76, "HSE06": 2.98}, {"member": "Zr", "r²SCAN+rVV10": 2.29, "r²SCAN": 2.29, "PBEsol": 1.82, "LDA": 2.02, "HSE06": 3.13}, {"member": "Hf", "r²SCAN+rVV10": 2.27, "r²SCAN": 2.27, "PBEsol": 1.8, "LDA": 2.01, "HSE06": 3.11}, {"member": "Si", "r²SCAN+rVV10": 2.25, "r²SCAN": 2.25, "PBEsol": 1.76, "LDA": 1.99, "HSE06": 3.15}, {"member": "Ge", "r²SCAN+rVV10": 1.98, "r²SCAN": 1.98, "PBEsol": 1.51, "LDA": 1.71, "HSE06": 2.88}, {"member": "Sn", "r²SCAN+rVV10": 1.67, "r²SCAN": 1.67, "PBEsol": 1.23, "LDA": 1.39, "HSE06": 2.52}], "agreement": {"margin": 0.03, "all methods": {"on_each_member's_sign": {"agree": 6, "disagree": 0}, "on_each_pair's_order": {"agree": 9, "disagree": 2, "too_close_to_tell": 4}}, "r²SCAN against r²SCAN+rVV10": {"on_each_member's_sign": {"agree": 6, "disagree": 0}, "on_each_pair's_order": {"agree": 13, "disagree": 0, "too_close_to_tell": 2}, "mean_difference": 0.00167, "mean_absolute_difference_as_percent_of_the_mean_size": 0.1, "mean_absolute_difference_in_changes_between_members_as_percent_of_their_mean_size": 1.2}, "PBEsol against r²SCAN+rVV10": {"on_each_member's_sign": {"agree": 6, "disagree": 0}, "on_each_pair's_order": {"agree": 10, "disagree": 1, "too_close_to_tell": 4}, "mean_difference": -0.438, "mean_absolute_difference_as_percent_of_the_mean_size": 21.0, "mean_absolute_difference_in_changes_between_members_as_percent_of_their_mean_size": 26.4}, "LDA against r²SCAN+rVV10": {"on_each_member's_sign": {"agree": 6, "disagree": 0}, "on_each_pair's_order": {"agree": 12, "disagree": 0, "too_close_to_tell": 3}, "mean_difference": -0.278, "mean_absolute_difference_as_percent_of_the_mean_size": 13.3, "mean_absolute_difference_in_changes_between_members_as_percent_of_their_mean_size": 9.9}, "HSE06 against r²SCAN+rVV10": {"on_each_member's_sign": {"agree": 6, "disagree": 0}, "on_each_pair's_order": {"agree": 12, "disagree": 0, "too_close_to_tell": 3}, "mean_difference": 0.87, "mean_absolute_difference_as_percent_of_the_mean_size": 41.6, "mean_absolute_difference_in_changes_between_members_as_percent_of_their_mean_size": 12.6}}}, {"quantity": "the barrier to uniform reversal by the layered hexagonal structure, in meV per formula unit", "methods_and_checks": ["DFT, from structures that the learned potential PET-MAD proposed. Each semilocal functional has its own relaxations, and any other method is a single point on those of r²SCAN+rVV10. A barrier is its top over the starting state, so it leaves out the larger climb from any lower structure on the way. Barriers have no measured values. The nearest checks against measurements follow, for r²SCAN+rVV10. The steepest slope of a uniform reversal's energy against its polarisation, in stress-free cells, against alloy films' coercive fields: 4.0 times as large on 9 values (mark 50%). This missed our marks. In clamped AlScN it's 6 times. Films switch by nuclei and moving walls. That slope's relative changes, against those of coercive fields: the changes are 39% off; 12 of 14 go the right way. This met our marks."], "members": [{"member": "Ti", "r²SCAN+rVV10": 350.9, "r²SCAN": 359.6, "PBEsol": 331.4, "LDA": 341.2, "HSE06": 356.9}, {"member": "Zr", "r²SCAN+rVV10": 339.0, "r²SCAN": 346.5, "PBEsol": 319.8, "LDA": 330.6, "HSE06": 340.9}, {"member": "Hf", "r²SCAN+rVV10": 340.4, "r²SCAN": 348.3, "PBEsol": 322.4, "LDA": 333.3, "HSE06": 343.0}, {"member": "Si", "r²SCAN+rVV10": 440.6, "r²SCAN": 448.3, "PBEsol": 414.3, "LDA": 428.2, "HSE06": 443.5}, {"member": "Ge", "r²SCAN+rVV10": 434.2, "r²SCAN": 441.9, "PBEsol": 411.7, "LDA": 425.9, "HSE06": 437.8}, {"member": "Sn", "r²SCAN+rVV10": 400.8, "r²SCAN": 407.7, "PBEsol": 383.8, "LDA": 397.4, "HSE06": 404.4}], "agreement": {"margin": 2.0, "all methods": {"on_each_member's_sign": {"agree": 6, "disagree": 0}, "on_each_pair's_order": {"agree": 14, "disagree": 0, "too_close_to_tell": 1}}, "r²SCAN against r²SCAN+rVV10": {"on_each_member's_sign": {"agree": 6, "disagree": 0}, "on_each_pair's_order": {"agree": 14, "disagree": 0, "too_close_to_tell": 1}, "mean_difference": 7.73, "mean_absolute_difference_as_percent_of_the_mean_size": 2.0, "mean_absolute_difference_in_changes_between_members_as_percent_of_their_mean_size": 1.2}, "PBEsol against r²SCAN+rVV10": {"on_each_member's_sign": {"agree": 6, "disagree": 0}, "on_each_pair's_order": {"agree": 14, "disagree": 0, "too_close_to_tell": 1}, "mean_difference": -20.4, "mean_absolute_difference_as_percent_of_the_mean_size": 5.3, "mean_absolute_difference_in_changes_between_members_as_percent_of_their_mean_size": 7.2}, "LDA against r²SCAN+rVV10": {"on_each_member's_sign": {"agree": 6, "disagree": 0}, "on_each_pair's_order": {"agree": 14, "disagree": 0, "too_close_to_tell": 1}, "mean_difference": -8.22, "mean_absolute_difference_as_percent_of_the_mean_size": 2.1, "mean_absolute_difference_in_changes_between_members_as_percent_of_their_mean_size": 6.3}, "HSE06 against r²SCAN+rVV10": {"on_each_member's_sign": {"agree": 6, "disagree": 0}, "on_each_pair's_order": {"agree": 14, "disagree": 0, "too_close_to_tell": 1}, "mean_difference": 3.43, "mean_absolute_difference_as_percent_of_the_mean_size": 0.9, "mean_absolute_difference_in_changes_between_members_as_percent_of_their_mean_size": 2.9}}}, {"quantity": "the barrier on the lowest free path found, in meV per formula unit", "methods_and_checks": ["DFT, from structures that the learned potential PET-MAD proposed. Each semilocal functional has its own relaxations, and any other method is a single point on those of r²SCAN+rVV10. A barrier is its top over the starting state, so it leaves out the larger climb from any lower structure on the way. On a free path the rows of atoms needn't reverse in step, so its barrier depends on the cell's size. The main method is r²SCAN+rVV10. The other methods have only the saddle that is highest in the main one. Barriers have no measured values. The nearest checks against measurements follow, for r²SCAN+rVV10. The steepest slope of a uniform reversal's energy against its polarisation, in stress-free cells, against alloy films' coercive fields: 4.0 times as large on 9 values (mark 50%). This missed our marks. In clamped AlScN it's 6 times. Films switch by nuclei and moving walls. That slope's relative changes, against those of coercive fields: the changes are 39% off; 12 of 14 go the right way. This met our marks."], "members": [{"member": "Ti", "r²SCAN+rVV10": 102.4, "r²SCAN": 97.2, "PBEsol": 95.7, "LDA": 101.9, "HSE06": 93.8}, {"member": "Zr", "r²SCAN+rVV10": 102.6, "r²SCAN": 97.0, "PBEsol": 96.0, "LDA": 102.6, "HSE06": 93.4}, {"member": "Hf", "r²SCAN+rVV10": 102.7, "r²SCAN": 97.0, "PBEsol": 96.0, "LDA": 102.5, "HSE06": 93.4}, {"member": "Si", "r²SCAN+rVV10": 106.5, "r²SCAN": 101.0, "PBEsol": 100.1, "LDA": 106.7, "HSE06": 97.7}, {"member": "Ge", "r²SCAN+rVV10": 111.0, "r²SCAN": 105.3, "PBEsol": 104.0, "LDA": 110.9, "HSE06": 101.9}, {"member": "Sn", "r²SCAN+rVV10": 111.0, "r²SCAN": 105.3, "PBEsol": 104.3, "LDA": 111.3, "HSE06": 102.3}], "agreement": {"margin": 2.0, "all methods": {"on_each_member's_sign": {"agree": 6, "disagree": 0}, "on_each_pair's_order": {"agree": 11, "disagree": 0, "too_close_to_tell": 4}}, "r²SCAN against r²SCAN+rVV10": {"on_each_member's_sign": {"agree": 6, "disagree": 0}, "on_each_pair's_order": {"agree": 11, "disagree": 0, "too_close_to_tell": 4}, "mean_difference": -5.57, "mean_absolute_difference_as_percent_of_the_mean_size": 5.2, "mean_absolute_difference_in_changes_between_members_as_percent_of_their_mean_size": 4.4}, "PBEsol against r²SCAN+rVV10": {"on_each_member's_sign": {"agree": 6, "disagree": 0}, "on_each_pair's_order": {"agree": 11, "disagree": 0, "too_close_to_tell": 4}, "mean_difference": -6.68, "mean_absolute_difference_as_percent_of_the_mean_size": 6.3, "mean_absolute_difference_in_changes_between_members_as_percent_of_their_mean_size": 4.6}, "LDA against r²SCAN+rVV10": {"on_each_member's_sign": {"agree": 6, "disagree": 0}, "on_each_pair's_order": {"agree": 11, "disagree": 0, "too_close_to_tell": 4}, "mean_difference": -0.05, "mean_absolute_difference_as_percent_of_the_mean_size": 0.2, "mean_absolute_difference_in_changes_between_members_as_percent_of_their_mean_size": 7.4}, "HSE06 against r²SCAN+rVV10": {"on_each_member's_sign": {"agree": 6, "disagree": 0}, "on_each_pair's_order": {"agree": 11, "disagree": 0, "too_close_to_tell": 4}, "mean_difference": -8.95, "mean_absolute_difference_as_percent_of_the_mean_size": 8.4, "mean_absolute_difference_in_changes_between_members_as_percent_of_their_mean_size": 7.4}}}, {"quantity": "the polarisation that reverses by the layered hexagonal structure, in μC/cm²", "methods_and_checks": ["DFT, from structures that the learned potential PET-MAD proposed. Each semilocal functional has its own relaxations, and any other method is a single point on those of r²SCAN+rVV10. The nearest checks against measurements follow, for r²SCAN+rVV10. The polarisation, against the remanent one of AlScN, AlBN, AlYN, AlGdN, GaScN and ZnMgO films: 7% off on 15 values (mark 10%); the changes are 37% off; 6 of 6 go the right way. This met our marks."], "members": [{"member": "Ti", "r²SCAN+rVV10": 130.9, "r²SCAN": 130.4, "PBEsol": 130.6, "LDA": 133.2}, {"member": "Zr", "r²SCAN+rVV10": 125.9, "r²SCAN": 125.5, "PBEsol": 125.7, "LDA": 128.0}, {"member": "Hf", "r²SCAN+rVV10": 126.6, "r²SCAN": 126.2, "PBEsol": 126.4, "LDA": 128.9}, {"member": "Si", "r²SCAN+rVV10": 134.9, "r²SCAN": 134.3, "PBEsol": 134.5, "LDA": 137.2}, {"member": "Ge", "r²SCAN+rVV10": 133.4, "r²SCAN": 132.7, "PBEsol": 132.9, "LDA": 135.7}, {"member": "Sn", "r²SCAN+rVV10": 129.7, "r²SCAN": 129.1, "PBEsol": 129.3, "LDA": 132.0}], "agreement": {"margin": 0.3, "all methods": {"on_each_member's_sign": {"agree": 6, "disagree": 0}, "on_each_pair's_order": {"agree": 15, "disagree": 0}}, "r²SCAN against r²SCAN+rVV10": {"on_each_member's_sign": {"agree": 6, "disagree": 0}, "on_each_pair's_order": {"agree": 15, "disagree": 0}, "mean_difference": -0.533, "mean_absolute_difference_as_percent_of_the_mean_size": 0.4, "mean_absolute_difference_in_changes_between_members_as_percent_of_their_mean_size": 3.3}, "PBEsol against r²SCAN+rVV10": {"on_each_member's_sign": {"agree": 6, "disagree": 0}, "on_each_pair's_order": {"agree": 15, "disagree": 0}, "mean_difference": -0.333, "mean_absolute_difference_as_percent_of_the_mean_size": 0.3, "mean_absolute_difference_in_changes_between_members_as_percent_of_their_mean_size": 3.3}, "LDA against r²SCAN+rVV10": {"on_each_member's_sign": {"agree": 6, "disagree": 0}, "on_each_pair's_order": {"agree": 15, "disagree": 0}, "mean_difference": 2.27, "mean_absolute_difference_as_percent_of_the_mean_size": 1.7, "mean_absolute_difference_in_changes_between_members_as_percent_of_their_mean_size": 1.5}}}]}